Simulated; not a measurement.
{"fragment": "SiH3", "formula": "SiH3", "face": "W(110)", "about": "Part of a network of reactions for the thermal atomic layer deposition of W on itself. The slab was cut from the crystal at rev-vdW-DF2's lattice (a = 3.172 Å), and is 6.7 Å thick, with its lowest 50% of atoms held. In rev-vdW-DF2's tests of this slab with Cl, CO and an adatom, a finer k-mesh than the energies' moved an energy of adsorption by up to 0.04 eV (2.1%), a wider cell (where the site was the same) by 0.010 eV (0.5%), and more held layers by 0.02 eV (0.8%), where the percentages are of those energies' mean size.", "method": "Plane-wave PAW DFT. rev-vdW-DF2 made the structures and vibrations, from starts that learned potentials proposed, and r²SCAN+rVV10, optB88-vdW and RPBE are single points on those structures. optB88-vdW is close kin to rev-vdW-DF2, so their agreement shows little, and RPBE has no dispersion, so it binds large fragments too weakly. A star marks what is adsorbed. Each fragment is alone in its cell on a clean face, where a film that grows is crowded and rough. Energies are electronic, with no zero-point energy unless they say so. The slab is W64, with its lowest 32 atoms held, in a cell of 1.14 nm² by 22.5 Å, with a dipole correction. Its k-mesh is 3×3 for structures and 3×3 for energies, which are extrapolated from a Gaussian smearing of 0.2 eV. Each energy had a search for lower electronic states. rev-vdW-DF2's also tested for a magnet, and the other methods have spin only where it found one. Free molecules and solids were relaxed in rev-vdW-DF2 too, in cells and meshes of their own, and each method has one cutoff for them and the slab. Atoms count as bonded within 1.22 times the sum of their covalent radii plus 0.1 Å, and hollows of different stacking aren't told apart. Wavenumbers are with the slab held still, so by the reduced mass the stretch of a bond to one of its atoms is too low, by up to about half where that atom is much the lighter.", "search": "The learned potential PET-MAD relaxed 32 starts, which were made by docking it at random sites. It then tried 16 changes to the lowest. Another learned potential relaxed 96 more starts. DFT relaxed 2 of the proposed structures.", "known_errors": ["Against 9 binding energies of H, O and small molecules on Ru, Rh and Ir, derived from measurements, the mean absolute error was 0.33 eV (29% of the mean size) in rev-vdW-DF2, 0.49 (43%) in r²SCAN+rVV10, 0.33 (29%) in optB88-vdW and 0.29 (25%) in RPBE. In rev-vdW-DF2, all of them were too strong. RPBE's error is mostly that of NH₃ and two alkanes, which it binds too weakly or not at all. In rev-vdW-DF2, 7 differences between them of over 0.2 eV (0.61 on average) were 25% off, and 100% had the right sign. So rev-vdW-DF2 missed our pass mark (0.2 eV and 25%, with differences under 50% off and 85% right in sign). Trends between faces are barely tested. No measured case had a halogen, a precursor or a large ligand, or was on Mo or a compound.", "A random 75 early fragments were searched again, about three times as hard and from another seed. In rev-vdW-DF2 that found a state over 0.1 eV lower (3% of a mean formation energy) in 6 of them, by at most 0.8 eV. The larger ones among them had had about 50 to 65 starts on PET-MAD, where later ones have 112."], "first_starts_that_became_something_else_on_PET-MAD": {"SiH2* + H*": 13, "3 H* + Si*": 2, "SiH* + 2 H*": 1}, "formation_energy_eV": {"reaction": "SiH4(g) → SiH3* + 0.5 H2(g)", "rev-vdW-DF2": -2.32, "r²SCAN+rVV10": -2.69, "optB88-vdW": -2.13, "RPBE": -1.83, "range": "0.86 eV, 38% of their mean size (0.56 eV without RPBE)", "signs": "agree"}, "in_rev-vdW-DF2": {"bonded": "Si to 3 W; H to 1 W (×2)", "bonds_to_the_slab_Å": {"Si1–W(s)": [2.5, 2.56, 2.58], "H3–W(s)": [1.84], "H4–W(s)": [1.85]}, "own_bonds_Å": {"Si1–H2": 1.49, "Si1–H3": 1.77, "Si1–H4": 1.72}, "bader_charge_e": -0.51, "bader_charges_e": {"Si1": 1.14, "H2": -0.61, "H3": -0.49, "H4": -0.54}, "work_function_eV": {"clean": 5.02, "with_it": 4.88}, "d_band_centre_of_the_bonded_atoms_when_clean_eV": 0.0, "largest_move_of_a_slab_atom_Å": 0.11, "wavenumbers_cm-1": "185 215 342 401 520 535 593 883 1090 1532 1538 2138", "structure_Å": "Si1 0.00 0.00 1.90; H2 0.15 0.00 3.38; H3 -1.54 0.88 1.93; H4 -0.62 -1.60 1.88; W(s) -0.58 -1.66 0.04; W(s) -1.53 1.01 0.09; W(s) 1.30 1.00 0.01"}, "run_times": ["a search for a fragment's poses with the learned potential PET-MAD (68 atoms): 76 s on 16 vCPUs (AMD EPYC).", "relaxations with a learned potential, and not DFT (68 atoms): 12 s on one shared H100.", "rev-vdW-DF2 relaxation of a slab, 3 runs (64 to 68 atoms): 78 to 222 s each on 16 vCPUs (AMD EPYC, Intel Xeon).", "rev-vdW-DF2 single point on a slab, with a search for lower electronic states, 3 runs (64 to 68 atoms): 35 to 337 s each on 16 vCPUs (AMD EPYC).", "r²SCAN+rVV10 single point on a slab, with a search for lower electronic states, 2 runs (64 to 68 atoms): 196 to 332 s each on 16 vCPUs (Intel Xeon).", "optB88-vdW single point on a slab, with a search for lower electronic states, 2 runs (64 to 68 atoms): 51 to 75 s each on 16 vCPUs (AMD EPYC).", "RPBE single point on a slab, with a search for lower electronic states, 2 runs (64 to 68 atoms): 36 to 37 s each on 16 vCPUs (AMD EPYC).", "rev-vdW-DF2 force constants of an adsorbate by finite differences in the DFT code (68 atoms): 543 s on 16 vCPUs (AMD EPYC)."]}